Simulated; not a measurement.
{"formula": "BeAlSiO4(OH)", "space_group": "P2_1/c", "property": "a first look at the mean thermal expansion and, from orthorhombic up, each axis's", "method": {"name": "quasi-harmonic phonons in a learned potential, starting from the crystal as relaxed in r²SCAN", "program": "the learned potential PET-OMAD", "settings": {"potential": "PET-OMAD"}, "run_in": "PET-OMAD", "by_quantity": ["bulk modulus: PET-OMAD, Reuss's bound at 300 K, on a structure that the potential relaxed and DFT didn't", "Grüneisen parameter: PET-OMAD, quasi-harmonic to first order, on a structure that the potential relaxed and DFT didn't, at 300 K", "heat capacity: PET-OMAD, quasi-harmonic to first order, at constant pressure, on a structure that the potential relaxed and DFT didn't, at 300 K", "linear thermal expansion: PET-OMAD, quasi-harmonic to first order, on a structure that the potential relaxed and DFT didn't, at 300 K; a mean over directions", "mean linear thermal expansion: PET-OMAD, quasi-harmonic to first order, on a structure that the potential relaxed and DFT didn't; a mean over directions"], "in_general": "The potential, not DFT, relaxes the crystal, whose phonons are calculated with it pulled and pushed. Grüneisen's relation gives the expansion, at the volume of 0 K. A potential's phonons can change erratically with strain. Which axis expands most is often wrong. The potential gives the forces and stresses. Our own scripts relax the crystal and take its compliance and force constants by finite differences, phonopy interpolates those, and the scripts sum over the modes.", "caveats": ["This first-order formula was chosen here over the full quasi-harmonic one because it matched measured expansions better, and this crystal may have been among those compared."]}, "structure": {"cell": {"a": 4.632, "b": 14.328, "c": 4.778, "beta": 100.26}, "sites": [["Be", "4e", 0.043, 0.1989, 0.3262], ["Al", "4e", 0.4574, 0.555, 0.2486], ["H", "4e", 0.512, 0.2043, 0.4783], ["Si", "4e", 0.0362, 0.6004, 0.6771], ["O", "4e", 0.0261, 0.7002, 0.8434], ["O", "4e", 0.1517, 0.6229, 0.3789], ["O", "4e", 0.2631, 0.5324, 0.8815], ["O", "4e", 0.2891, 0.0532, 0.8991], ["O", "4e", 0.3789, 0.168, 0.3418]], "relaxed_in": "r²SCAN", "starting_structure": "a measured one from the Crystallography Open Database"}, "values": {"mean_linear_thermal_expansion_at_300_K_by_a_learned_potential_in_10⁻⁶/K": 6.7, "mean_linear_thermal_expansion_from_300_to_1000_K_by_a_learned_potential_in_10⁻⁶/K": 9.2, "mean_Grüneisen_parameter_at_300_K_by_a_learned_potential": 1.01, "thermal_pressure_coefficient_at_300_K_by_a_learned_potential_in_MPa/K": 2.76, "Reuss_bulk_modulus_at_300_K_by_a_learned_potential_in_GPa": "136.5 (and 141.5 at 0 K without vibrations)", "heat_capacity_at_constant_pressure_at_300_K_by_a_learned_potential_in_J/(K·mol_of_atoms)": 14.6, "thermal_expansion_along_a_at_300_K_by_a_learned_potential_in_10⁻⁶/K": null, "thermal_expansion_along_b_at_300_K_by_a_learned_potential_in_10⁻⁶/K": null, "thermal_expansion_along_c_at_300_K_by_a_learned_potential_in_10⁻⁶/K": null}, "notes_on_the_results": {"notes": ["Thermal expansion, quasi-harmonic to first order, in the learned potential PET-OMAD, which learned PBEsol. The potential itself relaxed the crystal, to 8.71 Å³ per atom, and every value here is for that structure, which DFT didn't relax. The phonons are on a dense mesh, with the crystal pulled and pushed a little. This tool gives the axes only where the symmetry is clearly orthorhombic or higher. It leaves out electrons, spins, defects, melting and other changes of phase, and any anharmonicity beyond the modes' shift with strain.", "At 300 K the mean linear coefficient is 6.7 × 10⁻⁶/K. The mean coefficient is 1.7 at 100 K, 4.6 at 200 K, 8.0 at 400 K, 8.8 at 500 K, 9.6 at 700 K, 10.1 at 1000 K and 10.4 at 1300 K, and averages 9.2 from 300 to 1000 K. The modes and the stiffness are kept as at 0 K, so a real crystal's coefficient usually rises further when hot.", "At 300 K the coefficient is the mean Grüneisen parameter, 1.01, times the heat capacity, 2.74 J/(K cm³), over three times the bulk modulus, 137.5 GPa by Reuss's bound, all at the volume that zero-point motion gives at 0 K. The first two multiply to the thermal pressure coefficient, by which the pressure rises at fixed volume: 2.76 MPa/K.", "The lowest third of the modes, at 262 cm⁻¹ on average and with 65% of their kinetic energy on O, have a Grüneisen parameter of 1.03, and add 3.4 × 10⁻⁶/K to the mean coefficient. For the middle third (517 cm⁻¹, 58% on O) those are 0.99 and 2.3, and for the highest (1159 cm⁻¹, 44% on O) 0.97 and 1.0.", "Zero-point motion changes the static crystal's volume by +1.14%, and warming to 300 K by a further +0.28%. That takes the bulk modulus from the static crystal's 141.5 GPa to 136.5. The heat capacity at 300 K is 14.5 J/(K·mol of atoms) at constant volume, and 14.6 at constant pressure."]}, "run_times": {"this_calculation": ["The learned potential PET-OMAD, relaxation (36 atoms): 14 s on 4 vCPUs (AMD EPYC).", "The learned potential PET-OMAD, relaxation, and quasi-harmonic phonons in supercells (36-atom unit cell): 2.5 min on 16 vCPUs (AMD EPYC).", "Together these used 41 vCPU-minutes."]}}